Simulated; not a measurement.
{"material": "amorphous Lu₀.₇Y₀.₃O₁.₂₉N₀.₁₄ on GaN", "family": "amorphous insulators on GaN and silicon carbide", "design": {"channel": "GaN", "host": "Lu", "guest": "Y", "share": 0.3, "nitrogen": 0.1}, "what": "one periodic stack of amorphous Lu₀.₇Y₀.₃O₁.₂₉N₀.₁₄ and GaN(0001), with two interfaces", "formula": "Ga120Lu30Y13H18N127O63", "method": "Quenched from the melt with the learned potential PET-MAD, and partly relaxed in r²SCAN with the channel's inner planes held. The barriers use this stack's line-up, HSE06 edges for the channel, and dielectric-dependent PBE0 edges for the vibrating glass. The channel is two mirrored halves, whose backs are capped with hydrogen and face each other across a gap.", "check_against_measurements": {"summary": "Barriers for holes were compared with 18 photoemission values from three groups, mostly of simple oxides on GaN. A change of insulator within one group's values was 0.63 eV off, against 1.03 eV for predicting no change, but among the metal oxides alone it was hardly better than predicting no change. Barriers for electrons failed the same check (1.6 eV off, no better than no change), and oxynitrides, the interface's own dipole and the other properties are unchecked.", "properties": {"barrier for holes": {"bar": "missed, with an error in a change of 0.63 eV, where 0.5 was allowed and predicting no change gives 1.03", "least_change_taken_as_resolved": "0.65 eV"}}, "failed": {"barrier for electrons": "an error in a change of 1.63 eV, against a bar of 0.50 and 1.60 for predicting no change"}}, "known_limit": "Against 12 measured cases on GaN and SiC, ten of this method's conduction edges were within about 0.8 eV, as often high as low. MgO's was about 3 eV too low, and that of an oxide of Al and Ti 1.5 eV too high. So a change in the barrier for electrons between insulators was no better than predicting none.", "caveats": ["By our own rule, a cell is partly crystallised if its cations' strongest Bragg peak is over half a perfect crystal's. Glassy ones have 0.15 to 0.4 of it, and some lie between.", "The hybrid's gaps of these glasses can miss those of real films by about 2 eV either way. Silica's is 9.9 eV against a measured 8.9 (Afanas'ev and Stesmans, 2000), and MgO's barriers on GaN are 2.3 eV for holes and 0.1 for electrons, against a measured 1.2 and 2.8 (Supardan and colleagues, 2019)."], "quench_ps": 13.8, "partly_crystallised": false, "strongest_bragg_peak_of_the_cations": 0.412, "barriers_ev": {"electrons": 0.919, "holes": 0.236}, "r2scan_gap_at_one_k_point_ev": 1.767, "largest_force_left_ev_angstrom": 0.077, "structure_from_learned_potential": {"lattice_angstrom": [[9.567, 5.524, 0.0], [-9.567, 5.524, 0.0], [0.0, 0.0, 45.675]], "sites_fractional": [["Ga", 0.9916, 0.5059, 0.6162], ["Ga", 0.1816, 0.837, 0.6166], ["Ga", 0.0082, 0.0004, 0.6115], ["Ga", 0.1643, 0.334, 0.6065], ["Ga", 0.3235, 0.6531, 0.6182], ["Ga", 0.3365, 0.1774, 0.6165], ["Ga", 0.5102, 0.5069, 0.6139], ["Ga", 0.6596, 0.848, 0.6096], ["Ga", 0.5198, 0.0042, 0.6136], ["Ga", 0.6631, 0.3311, 0.6138], ["Ga", 0.8404, 0.6818, 0.6182], ["Ga", 0.8207, 0.15, 0.6147], ["N", 0.1651, 0.6635, 0.6014], ["N", 0.3465, 0.0103, 0.6031], ["N", 0.1701, 0.1697, 0.5988], ["N", 0.3358, 0.4984, 0.6001], ["N", 0.4829, 0.8233, 0.5988], ["N", 0.5007, 0.3364, 0.5999], ["N", 0.6729, 0.6817, 0.6005], ["N", 0.8415, 0.0009, 0.5981], ["N", 0.6723, 0.1732, 0.598], ["N", 0.8268, 0.5062, 0.6013], ["N", 0.0131, 0.8354, 0.6005], ["N", 0.9921, 0.3307, 0.6029], ["Ga", 0.167, 0.6668, 0.5585], ["Ga", 0.3349, 0.0014, 0.5588], ["Ga", 0.1677, 0.1657, 0.556], ["Ga", 0.3361, 0.5026, 0.5569], ["Ga", 0.4963, 0.8315, 0.5566], ["Ga", 0.4999, 0.3332, 0.5575], ["Ga", 0.6689, 0.6686, 0.5576], ["Ga", 0.8349, 0.0006, 0.556], ["Ga", 0.6669, 0.1678, 0.5563], ["Ga", 0.832, 0.5013, 0.5584], ["Ga", 0.0013, 0.8317, 0.5579], ["Ga", 0.9966, 0.3334, 0.5575], ["N", 0.0, 0.5, 0.5434], ["N", 0.1667, 0.8333, 0.5434], ["N", 0.0, 0.0, 0.5434], ["N", 0.1667, 0.3333, 0.5434], ["N", 0.3333, 0.6667, 0.5434], ["N", 0.3333, 0.1667, 0.5434], ["N", 0.5, 0.5, 0.5434], ["N", 0.6667, 0.8333, 0.5434], ["N", 0.5, 0.0, 0.5434], ["N", 0.6667, 0.3333, 0.5434], ["N", 0.8333, 0.6667, 0.5434], ["N", 0.8333, 0.1667, 0.5434], ["Ga", 0.0, 0.5, 0.5006], ["Ga", 0.1667, 0.8333, 0.5006], ["Ga", 0.0, 0.0, 0.5006], ["Ga", 0.1667, 0.3333, 0.5006], ["Ga", 0.3333, 0.6667, 0.5006], ["Ga", 0.3333, 0.1667, 0.5006], ["Ga", 0.5, 0.5, 0.5006], ["Ga", 0.6667, 0.8333, 0.5006], ["Ga", 0.5, 0.0, 0.5006], ["Ga", 0.6667, 0.3333, 0.5006], ["Ga", 0.8333, 0.6667, 0.5006], ["Ga", 0.8333, 0.1667, 0.5006], ["N", 0.1667, 0.6667, 0.4865], ["N", 0.3333, 1.0, 0.4865], ["N", 0.1667, 0.1667, 0.4865], ["N", 0.3333, 0.5, 0.4865], ["N", 0.5, 0.8333, 0.4865], ["N", 0.5, 0.3333, 0.4865], ["N", 0.6667, 0.6667, 0.4865], ["N", 0.8333, 1.0, 0.4865], ["N", 0.6667, 0.1667, 0.4865], ["N", 0.8333, 0.5, 0.4865], ["N", 0.0, 0.8333, 0.4865], ["N", 1.0, 0.3333, 0.4865], ["Ga", 0.1667, 0.6667, 0.4437], ["Ga", 0.3333, 1.0, 0.4437], ["Ga", 0.1667, 0.1667, 0.4437], ["Ga", 0.3333, 0.5, 0.4437], ["Ga", 0.5, 0.8333, 0.4437], ["Ga", 0.5, 0.3333, 0.4437], ["Ga", 0.6667, 0.6667, 0.4437], ["Ga", 0.8333, 1.0, 0.4437], ["Ga", 0.6667, 0.1667, 0.4437], ["Ga", 0.8333, 0.5, 0.4437], ["Ga", 0.0, 0.8333, 0.4437], ["Ga", 1.0, 0.3333, 0.4437], ["N", 0.0, 0.5, 0.4297], ["N", 0.1667, 0.8333, 0.4297], ["N", 0.0, 0.0, 0.4297], ["N", 0.1667, 0.3333, 0.4297], ["N", 0.3333, 0.6667, 0.4297], ["N", 0.3333, 0.1667, 0.4297], ["N", 0.5, 0.5, 0.4297], ["N", 0.6667, 0.8333, 0.4297], ["N", 0.5, 0.0, 0.4297], ["N", 0.6667, 0.3333, 0.4297], ["N", 0.8333, 0.6667, 0.4297], ["N", 0.8333, 0.1667, 0.4297], ["Ga", 0.0, 0.5, 0.3868], ["Ga", 0.1667, 0.8333, 0.3868], ["Ga", 0.0, 0.0, 0.3868], ["Ga", 0.1667, 0.3333, 0.3868], ["Ga", 0.3333, 0.6667, 0.3868], ["Ga", 0.3333, 0.1667, 0.3868], ["Ga", 0.5, 0.5, 0.3868], ["Ga", 0.6667, 0.8333, 0.3868], ["Ga", 0.5, 0.0, 0.3868], ["Ga", 0.6667, 0.3333, 0.3868], ["Ga", 0.8333, 0.6667, 0.3868], ["Ga", 0.8333, 0.1667, 0.3868], ["N", 0.1667, 0.6667, 0.3728], ["N", 0.3333, 1.0, 0.3728], ["N", 0.1667, 0.1667, 0.3728], ["N", 0.3333, 0.5, 0.3728], ["N", 0.5, 0.8333, 0.3728], ["N", 0.5, 0.3333, 0.3728], ["N", 0.6667, 0.6667, 0.3728], ["N", 0.8333, 1.0, 0.3728], ["N", 0.6667, 0.1667, 0.3728], ["N", 0.8333, 0.5, 0.3728], ["N", 0.0, 0.8333, 0.3728], ["N", 1.0, 0.3333, 0.3728], ["H", 0.3333, 1.0, 0.3505], ["H", 0.1667, 0.1667, 0.3505], ["H", 0.3333, 0.5, 0.3505], ["H", 0.5, 0.8333, 0.3505], ["H", 0.6667, 0.6667, 0.3505], ["H", 0.6667, 0.1667, 0.3505], ["H", 0.8333, 0.5, 0.3505], ["H", 0.0, 0.8333, 0.3505], ["H", 1.0, 0.3333, 0.3505], ["Ga", 0.9995, 0.5028, 0.9996], ["Ga", 0.1657, 0.8377, 0.9998], ["Ga", 0.9944, 0.0033, 0.9988], ["Ga", 0.1683, 0.3372, 0.9977], ["Ga", 0.3356, 0.6765, 0.9994], ["Ga", 0.332, 0.1711, 0.9993], ["Ga", 0.5011, 0.5031, 0.0078], ["Ga", 0.6653, 0.8343, 0.0002], ["Ga", 0.502, 0.0077, 0.9983], ["Ga", 0.6697, 0.3367, 0.0033], ["Ga", 0.8362, 0.6685, 0.0007], ["Ga", 0.8304, 0.1691, 0.0007], ["N", 0.166, 0.6705, 0.0138], ["N", 0.3337, 0.0058, 0.0136], ["N", 0.1654, 0.1706, 0.0128], ["N", 0.3332, 0.5048, 0.013], ["N", 0.5012, 0.8391, 0.0139], ["N", 0.4974, 0.3344, 0.0149], ["N", 0.6683, 0.6691, 0.0147], ["N", 0.8304, 0.0007, 0.0143], ["N", 0.6659, 0.1686, 0.0155], ["N", 0.8365, 0.5041, 0.0155], ["N", 0.9994, 0.8392, 0.0136], ["N", 0.0028, 0.3364, 0.0132], ["Ga", 0.1662, 0.6672, 0.0565], ["Ga", 0.3338, 0.0006, 0.0564], ["Ga", 0.1663, 0.167, 0.0561], ["Ga", 0.3309, 0.5004, 0.0573], ["Ga", 0.5003, 0.8346, 0.0565], ["Ga", 0.4992, 0.3314, 0.0581], ["Ga", 0.669, 0.669, 0.058], ["Ga", 0.8335, 0.0003, 0.0568], ["Ga", 0.6664, 0.1656, 0.0574], ["Ga", 0.8347, 0.5009, 0.0575], ["Ga", 0.0007, 0.8348, 0.0565], ["Ga", 0.0003, 0.3337, 0.0563], ["N", 0.0, 0.5, 0.0709], ["N", 0.1667, 0.8333, 0.0709], ["N", 0.0, 0.0, 0.0709], ["N", 0.1667, 0.3333, 0.0709], ["N", 0.3333, 0.6667, 0.0709], ["N", 0.3333, 0.1667, 0.0709], ["N", 0.5, 0.5, 0.0709], ["N", 0.6667, 0.8333, 0.0709], ["N", 0.5, 0.0, 0.0709], ["N", 0.6667, 0.3333, 0.0709], ["N", 0.8333, 0.6667, 0.0709], ["N", 0.8333, 0.1667, 0.0709], ["Ga", 0.0, 0.5, 0.1137], ["Ga", 0.1667, 0.8333, 0.1137], ["Ga", 0.0, 0.0, 0.1137], ["Ga", 0.1667, 0.3333, 0.1137], ["Ga", 0.3333, 0.6667, 0.1137], ["Ga", 0.3333, 0.1667, 0.1137], ["Ga", 0.5, 0.5, 0.1137], ["Ga", 0.6667, 0.8333, 0.1137], ["Ga", 0.5, 0.0, 0.1137], ["Ga", 0.6667, 0.3333, 0.1137], ["Ga", 0.8333, 0.6667, 0.1137], ["Ga", 0.8333, 0.1667, 0.1137], ["N", 0.1667, 0.6667, 0.1277], ["N", 0.3333, 1.0, 0.1277], ["N", 0.1667, 0.1667, 0.1277], ["N", 0.3333, 0.5, 0.1277], ["N", 0.5, 0.8333, 0.1277], ["N", 0.5, 0.3333, 0.1277], ["N", 0.6667, 0.6667, 0.1277], ["N", 0.8333, 1.0, 0.1277], ["N", 0.6667, 0.1667, 0.1277], ["N", 0.8333, 0.5, 0.1277], ["N", 0.0, 0.8333, 0.1277], ["N", 1.0, 0.3333, 0.1277], ["Ga", 0.1667, 0.6667, 0.1706], ["Ga", 0.3333, 1.0, 0.1706], ["Ga", 0.1667, 0.1667, 0.1706], ["Ga", 0.3333, 0.5, 0.1706], ["Ga", 0.5, 0.8333, 0.1706], ["Ga", 0.5, 0.3333, 0.1706], ["Ga", 0.6667, 0.6667, 0.1706], ["Ga", 0.8333, 1.0, 0.1706], ["Ga", 0.6667, 0.1667, 0.1706], ["Ga", 0.8333, 0.5, 0.1706], ["Ga", 0.0, 0.8333, 0.1706], ["Ga", 1.0, 0.3333, 0.1706], ["N", 0.0, 0.5, 0.1846], ["N", 0.1667, 0.8333, 0.1846], ["N", 0.0, 0.0, 0.1846], ["N", 0.1667, 0.3333, 0.1846], ["N", 0.3333, 0.6667, 0.1846], ["N", 0.3333, 0.1667, 0.1846], ["N", 0.5, 0.5, 0.1846], ["N", 0.6667, 0.8333, 0.1846], ["N", 0.5, 0.0, 0.1846], ["N", 0.6667, 0.3333, 0.1846], ["N", 0.8333, 0.6667, 0.1846], ["N", 0.8333, 0.1667, 0.1846], ["Ga", 0.0, 0.5, 0.2274], ["Ga", 0.1667, 0.8333, 0.2274], ["Ga", 0.0, 0.0, 0.2274], ["Ga", 0.1667, 0.3333, 0.2274], ["Ga", 0.3333, 0.6667, 0.2274], ["Ga", 0.3333, 0.1667, 0.2274], ["Ga", 0.5, 0.5, 0.2274], ["Ga", 0.6667, 0.8333, 0.2274], ["Ga", 0.5, 0.0, 0.2274], ["Ga", 0.6667, 0.3333, 0.2274], ["Ga", 0.8333, 0.6667, 0.2274], ["Ga", 0.8333, 0.1667, 0.2274], ["N", 0.1667, 0.6667, 0.2415], ["N", 0.3333, 1.0, 0.2415], ["N", 0.1667, 0.1667, 0.2415], ["N", 0.3333, 0.5, 0.2415], ["N", 0.5, 0.8333, 0.2415], ["N", 0.5, 0.3333, 0.2415], ["N", 0.6667, 0.6667, 0.2415], ["N", 0.8333, 1.0, 0.2415], ["N", 0.6667, 0.1667, 0.2415], ["N", 0.8333, 0.5, 0.2415], ["N", 0.0, 0.8333, 0.2415], ["N", 1.0, 0.3333, 0.2415], ["H", 0.3333, 1.0, 0.2638], ["H", 0.1667, 0.1667, 0.2638], ["H", 0.3333, 0.5, 0.2638], ["H", 0.5, 0.8333, 0.2638], ["H", 0.6667, 0.6667, 0.2638], ["H", 0.6667, 0.1667, 0.2638], ["H", 0.8333, 0.5, 0.2638], ["H", 0.0, 0.8333, 0.2638], ["H", 1.0, 0.3333, 0.2638], ["O", 0.9382, 0.2111, 0.851], ["Lu", 0.4163, 0.9502, 0.8638], ["Y", 0.159, 0.0139, 0.9351], ["O", 0.5838, 0.8704, 0.772], ["Lu", 0.3526, 0.3614, 0.9228], ["O", 0.1738, 0.2218, 0.8315], ["O", 0.1841, 0.352, 0.9562], ["Lu", 0.7376, 0.1829, 0.6817], ["O", 0.31, 0.2135, 0.6549], ["O", 0.2023, 0.0796, 0.706], ["O", 0.0409, 0.6576, 0.7859], ["O", 0.2475, 0.3942, 0.7031], ["Lu", 0.365, 0.1341, 0.7897], ["Y", 0.7509, 0.4964, 0.6768], ["Y", 0.7824, 0.6823, 0.8568], ["N", 0.9283, 0.3382, 0.7947], ["O", 0.9765, 0.5123, 0.8501], ["Lu", 0.6957, 0.778, 0.7974], ["O", 0.2331, 0.7732, 0.8369], ["N", 0.8574, 0.7199, 0.6594], ["O", 0.6872, 0.7796, 0.8845], ["O", 0.3092, 0.5016, 0.9016], ["Lu", 0.8695, 0.3279, 0.747], ["Lu", 0.3312, 0.8504, 0.9335], ["O", 0.7221, 0.4613, 0.8535], ["Y", 0.4583, 0.6718, 0.8713], ["O", 0.5204, 0.8494, 0.8399], ["Lu", 0.5445, 0.2736, 0.8611], ["N", 0.6672, 0.9938, 0.6433], ["O", 0.6527, 0.6424, 0.7566], ["O", 0.0763, 0.49, 0.7302], ["Lu", 0.8196, 0.4867, 0.9363], ["O", 0.2769, 0.5103, 0.8402], ["O", 0.8644, 0.8861, 0.7648], ["O", 0.8242, 0.9552, 0.8234], ["Lu", 0.0933, 0.4736, 0.6828], ["O", 0.5644, 0.4878, 0.9273], ["O", 0.172, 0.8567, 0.9595], ["O", 0.3848, 0.3265, 0.8698], ["Y", 0.2132, 0.4066, 0.7507], ["Lu", 0.2077, 0.0903, 0.8644], ["O", 0.3303, 0.6867, 0.9595], ["N", 0.3286, 0.035, 0.9005], ["O", 0.0459, 0.1989, 0.7577], ["O", 0.8474, 0.6928, 0.8094], ["O", 0.8129, 0.0854, 0.9023], ["Lu", 0.0639, 0.6956, 0.8754], ["Lu", 0.5171, 0.1951, 0.936], ["O", 0.5574, 0.526, 0.6523], ["Lu", 0.4512, 0.5567, 0.6852], ["O", 0.5467, 0.3268, 0.8094], ["Lu", 0.7339, 0.9933, 0.8605], ["Lu", 0.1695, 0.5254, 0.9337], ["Y", 0.8397, 0.3101, 0.8753], ["O", 0.6625, 0.8131, 0.96], ["O", 0.9926, 0.4972, 0.959], ["Y", 0.7964, 0.448, 0.8096], ["Lu", 0.1162, 0.1824, 0.6802], ["O", 0.3351, 0.1939, 0.9573], ["Lu", 0.4071, 0.7986, 0.7999], ["Lu", 0.1661, 0.7042, 0.7456], ["N", 0.3135, 0.6208, 0.6593], ["Lu", 0.4052, 0.8416, 0.6761], ["O", 0.6788, 0.3073, 0.9048], ["Lu", 0.3963, 0.4132, 0.8225], ["Lu", 0.8707, 0.6859, 0.76], ["O", 0.993, 0.0222, 0.9581], ["Lu", 0.4234, 0.2007, 0.6924], ["Y", 0.1125, 0.5278, 0.8136], ["O", 0.6313, 0.1296, 0.8571], ["O", 0.8074, 0.37, 0.7048], ["Y", 0.5005, 0.0067, 0.7402], ["O", 0.7311, 0.1027, 0.7291], ["O", 0.9689, 0.2559, 0.6724], ["O", 0.5953, 0.7791, 0.6966], ["O", 0.4899, 0.8671, 0.8993], ["O", 0.225, 0.8536, 0.6571], ["O", 0.3546, 0.0769, 0.8363], ["Lu", 0.7205, 0.8953, 0.7348], ["O", 0.8337, 0.6576, 0.961], ["O", 0.1452, 0.0133, 0.7865], ["Y", 0.7184, 0.7006, 0.929], ["O", 0.3456, 0.9271, 0.7789], ["O", 0.8202, 0.1556, 0.961], ["O", 0.5433, 0.4199, 0.7056], ["O", 0.9086, 0.9759, 0.7057], ["Y", 0.7849, 0.874, 0.6676], ["Lu", 0.1497, 0.3385, 0.87], ["N", 0.5047, 0.0197, 0.9573], ["O", 0.3482, 0.8066, 0.7193], ["O", 0.665, 0.3429, 0.9641], ["O", 0.0406, 0.8667, 0.856], ["O", 0.8764, 0.6536, 0.9003], ["O", 0.6452, 0.2925, 0.654], ["O", 0.3569, 0.3577, 0.7763], ["O", 0.7719, 0.4556, 0.7615], ["O", 0.9673, 0.5185, 0.6555], ["O", 0.011, 0.0095, 0.6516], ["Lu", 0.0993, 0.8386, 0.8124], ["O", 0.1423, 0.1746, 0.9026], ["Y", 0.5576, 0.4145, 0.7532], ["Lu", 0.9785, 0.16, 0.8065], ["Lu", 0.0638, 0.8592, 0.6824], ["O", 0.5714, 0.6217, 0.8321], ["O", 0.1941, 0.687, 0.9048], ["O", 0.273, 0.6078, 0.7776], ["Y", 0.6565, 0.9762, 0.9354], ["Lu", 0.0613, 0.0142, 0.7441], ["N", 0.032, 0.7808, 0.7271], ["Lu", 0.9825, 0.1888, 0.9329], ["O", 0.5081, 0.0625, 0.6922], ["O", 0.4618, 0.1808, 0.7458], ["O", 0.0188, 0.3671, 0.9041]]}, "structure_after_r2scan": {"lattice_angstrom": [[9.567, 5.524, 0.0], [-9.567, 5.524, 0.0], [0.0, 0.0, 45.675]], "sites_fractional": [["Ga", 0.9941, 0.5079, 0.615], ["Ga", 0.1805, 0.8359, 0.6155], ["Ga", 0.9998, 0.992, 0.6117], ["Ga", 0.1707, 0.3357, 0.6071], ["Ga", 0.3201, 0.6476, 0.6177], ["Ga", 0.3325, 0.174, 0.6168], ["Ga", 0.5126, 0.5074, 0.614], ["Ga", 0.6525, 0.8484, 0.6115], ["Ga", 0.5169, 0.9958, 0.6153], ["Ga", 0.6608, 0.3234, 0.6142], ["Ga", 0.8381, 0.6726, 0.6182], ["Ga", 0.8507, 0.1724, 0.617], ["N", 0.1656, 0.6644, 0.6005], ["N", 0.347, 0.01, 0.6032], ["N", 0.1642, 0.1645, 0.5993], ["N", 0.3406, 0.4983, 0.5995], ["N", 0.4786, 0.8196, 0.5977], ["N", 0.4999, 0.3337, 0.6005], ["N", 0.6744, 0.6839, 0.6012], ["N", 0.8366, 0.0039, 0.6], ["N", 0.6791, 0.1665, 0.6008], ["N", 0.8235, 0.4991, 0.6009], ["N", 0.0096, 0.8301, 0.6002], ["N", 0.005, 0.342, 0.6005], ["Ga", 0.1672, 0.6667, 0.5582], ["Ga", 0.3357, 0.0016, 0.559], ["Ga", 0.167, 0.1652, 0.5565], ["Ga", 0.3364, 0.5027, 0.5568], ["Ga", 0.4963, 0.8313, 0.5564], ["Ga", 0.4997, 0.3331, 0.5579], ["Ga", 0.6692, 0.6698, 0.5583], ["Ga", 0.8337, 0.0011, 0.5573], ["Ga", 0.6683, 0.1665, 0.5579], ["Ga", 0.8315, 0.5005, 0.5582], ["Ga", 0.001, 0.8309, 0.5578], ["Ga", 0.9984, 0.3344, 0.5572], ["N", 0.0, 0.5, 0.5434], ["N", 0.1667, 0.8333, 0.5434], ["N", 0.0, 0.0, 0.5434], ["N", 0.1667, 0.3333, 0.5434], ["N", 0.3333, 0.6667, 0.5434], ["N", 0.3333, 0.1667, 0.5434], ["N", 0.5, 0.5, 0.5434], ["N", 0.6667, 0.8333, 0.5434], ["N", 0.5, 0.0, 0.5434], ["N", 0.6667, 0.3333, 0.5434], ["N", 0.8333, 0.6667, 0.5434], ["N", 0.8333, 0.1667, 0.5434], ["Ga", 0.0, 0.5, 0.5006], ["Ga", 0.1667, 0.8333, 0.5006], ["Ga", 0.0, 0.0, 0.5006], ["Ga", 0.1667, 0.3333, 0.5006], ["Ga", 0.3333, 0.6667, 0.5006], ["Ga", 0.3333, 0.1667, 0.5006], ["Ga", 0.5, 0.5, 0.5006], ["Ga", 0.6667, 0.8333, 0.5006], ["Ga", 0.5, 0.0, 0.5006], ["Ga", 0.6667, 0.3333, 0.5006], ["Ga", 0.8333, 0.6667, 0.5006], ["Ga", 0.8333, 0.1667, 0.5006], ["N", 0.1667, 0.6667, 0.4865], ["N", 0.3333, 1.0, 0.4865], ["N", 0.1667, 0.1667, 0.4865], ["N", 0.3333, 0.5, 0.4865], ["N", 0.5, 0.8333, 0.4865], ["N", 0.5, 0.3333, 0.4865], ["N", 0.6667, 0.6667, 0.4865], ["N", 0.8333, 1.0, 0.4865], ["N", 0.6667, 0.1667, 0.4865], ["N", 0.8333, 0.5, 0.4865], ["N", 0.0, 0.8333, 0.4865], ["N", 1.0, 0.3333, 0.4865], ["Ga", 0.1667, 0.6667, 0.4437], ["Ga", 0.3333, 1.0, 0.4437], ["Ga", 0.1667, 0.1667, 0.4437], ["Ga", 0.3333, 0.5, 0.4437], ["Ga", 0.5, 0.8333, 0.4437], ["Ga", 0.5, 0.3333, 0.4437], ["Ga", 0.6667, 0.6667, 0.4437], ["Ga", 0.8333, 1.0, 0.4437], ["Ga", 0.6667, 0.1667, 0.4437], ["Ga", 0.8333, 0.5, 0.4437], ["Ga", 0.0, 0.8333, 0.4437], ["Ga", 1.0, 0.3333, 0.4437], ["N", 0.0, 0.5, 0.4297], ["N", 0.1667, 0.8333, 0.4297], ["N", 0.0, 0.0, 0.4297], ["N", 0.1667, 0.3333, 0.4297], ["N", 0.3333, 0.6667, 0.4297], ["N", 0.3333, 0.1667, 0.4297], ["N", 0.5, 0.5, 0.4297], ["N", 0.6667, 0.8333, 0.4297], ["N", 0.5, 0.0, 0.4297], ["N", 0.6667, 0.3333, 0.4297], ["N", 0.8333, 0.6667, 0.4297], ["N", 0.8333, 0.1667, 0.4297], ["Ga", 0.0, 0.5, 0.3868], ["Ga", 0.1667, 0.8333, 0.3868], ["Ga", 0.0, 0.0, 0.3868], ["Ga", 0.1667, 0.3333, 0.3868], ["Ga", 0.3333, 0.6667, 0.3868], ["Ga", 0.3333, 0.1667, 0.3868], ["Ga", 0.5, 0.5, 0.3868], ["Ga", 0.6667, 0.8333, 0.3868], ["Ga", 0.5, 0.0, 0.3868], ["Ga", 0.6667, 0.3333, 0.3868], ["Ga", 0.8333, 0.6667, 0.3868], ["Ga", 0.8333, 0.1667, 0.3868], ["N", 0.1667, 0.6667, 0.3728], ["N", 0.3333, 1.0, 0.3728], ["N", 0.1667, 0.1667, 0.3728], ["N", 0.3333, 0.5, 0.3728], ["N", 0.5, 0.8333, 0.3728], ["N", 0.5, 0.3333, 0.3728], ["N", 0.6667, 0.6667, 0.3728], ["N", 0.8333, 1.0, 0.3728], ["N", 0.6667, 0.1667, 0.3728], ["N", 0.8333, 0.5, 0.3728], ["N", 0.0, 0.8333, 0.3728], ["N", 1.0, 0.3333, 0.3728], ["H", 0.3333, 1.0, 0.3505], ["H", 0.1667, 0.1667, 0.3505], ["H", 0.3333, 0.5, 0.3505], ["H", 0.5, 0.8333, 0.3505], ["H", 0.6667, 0.6667, 0.3505], ["H", 0.6667, 0.1667, 0.3505], ["H", 0.8333, 0.5, 0.3505], ["H", 0.0, 0.8333, 0.3505], ["H", 1.0, 0.3333, 0.3505], ["Ga", 0.9977, 0.4977, 0.9995], ["Ga", 0.1644, 0.8328, 0.9999], ["Ga", 0.9922, 0.9977, 0.9989], ["Ga", 0.1652, 0.331, 0.9974], ["Ga", 0.3332, 0.671, 0.999], ["Ga", 0.3299, 0.1663, 0.999], ["Ga", 0.4998, 0.4994, 0.0067], ["Ga", 0.6642, 0.8296, 0.0], ["Ga", 0.4997, 0.0021, 0.998], ["Ga", 0.6672, 0.3318, 0.0028], ["Ga", 0.8345, 0.6633, 0.0001], ["Ga", 0.8278, 0.1635, 0.0003], ["N", 0.1643, 0.6658, 0.0138], ["N", 0.3321, 0.0019, 0.0136], ["N", 0.1636, 0.1656, 0.0128], ["N", 0.3311, 0.4997, 0.0128], ["N", 0.4996, 0.8338, 0.0137], ["N", 0.4956, 0.3307, 0.0146], ["N", 0.6673, 0.6648, 0.0146], ["N", 0.829, 0.9963, 0.0144], ["N", 0.6642, 0.1644, 0.0153], ["N", 0.8343, 0.499, 0.0152], ["N", 0.9975, 0.8339, 0.0136], ["N", 0.0004, 0.331, 0.0131], ["Ga", 0.166, 0.6667, 0.0564], ["Ga", 0.3337, 0.0003, 0.0562], ["Ga", 0.166, 0.1665, 0.056], ["Ga", 0.3308, 0.4999, 0.0568], ["Ga", 0.5, 0.8342, 0.0562], ["Ga", 0.499, 0.3312, 0.0577], ["Ga", 0.6686, 0.6683, 0.0576], ["Ga", 0.8332, 0.9998, 0.0567], ["Ga", 0.6662, 0.1651, 0.0571], ["Ga", 0.8344, 0.5004, 0.0572], ["Ga", 0.0002, 0.8341, 0.0563], ["Ga", 0.9999, 0.333, 0.0561], ["N", 0.0, 0.5, 0.0709], ["N", 0.1667, 0.8333, 0.0709], ["N", 0.0, 0.0, 0.0709], ["N", 0.1667, 0.3333, 0.0709], ["N", 0.3333, 0.6667, 0.0709], ["N", 0.3333, 0.1667, 0.0709], ["N", 0.5, 0.5, 0.0709], ["N", 0.6667, 0.8333, 0.0709], ["N", 0.5, 0.0, 0.0709], ["N", 0.6667, 0.3333, 0.0709], ["N", 0.8333, 0.6667, 0.0709], ["N", 0.8333, 0.1667, 0.0709], ["Ga", 0.0, 0.5, 0.1137], ["Ga", 0.1667, 0.8333, 0.1137], ["Ga", 0.0, 0.0, 0.1137], ["Ga", 0.1667, 0.3333, 0.1137], ["Ga", 0.3333, 0.6667, 0.1137], ["Ga", 0.3333, 0.1667, 0.1137], ["Ga", 0.5, 0.5, 0.1137], ["Ga", 0.6667, 0.8333, 0.1137], ["Ga", 0.5, 0.0, 0.1137], ["Ga", 0.6667, 0.3333, 0.1137], ["Ga", 0.8333, 0.6667, 0.1137], ["Ga", 0.8333, 0.1667, 0.1137], ["N", 0.1667, 0.6667, 0.1277], ["N", 0.3333, 1.0, 0.1277], ["N", 0.1667, 0.1667, 0.1277], ["N", 0.3333, 0.5, 0.1277], ["N", 0.5, 0.8333, 0.1277], ["N", 0.5, 0.3333, 0.1277], ["N", 0.6667, 0.6667, 0.1277], ["N", 0.8333, 1.0, 0.1277], ["N", 0.6667, 0.1667, 0.1277], ["N", 0.8333, 0.5, 0.1277], ["N", 0.0, 0.8333, 0.1277], ["N", 1.0, 0.3333, 0.1277], ["Ga", 0.1667, 0.6667, 0.1706], ["Ga", 0.3333, 1.0, 0.1706], ["Ga", 0.1667, 0.1667, 0.1706], ["Ga", 0.3333, 0.5, 0.1706], ["Ga", 0.5, 0.8333, 0.1706], ["Ga", 0.5, 0.3333, 0.1706], ["Ga", 0.6667, 0.6667, 0.1706], ["Ga", 0.8333, 1.0, 0.1706], ["Ga", 0.6667, 0.1667, 0.1706], ["Ga", 0.8333, 0.5, 0.1706], ["Ga", 0.0, 0.8333, 0.1706], ["Ga", 1.0, 0.3333, 0.1706], ["N", 0.0, 0.5, 0.1846], ["N", 0.1667, 0.8333, 0.1846], ["N", 0.0, 0.0, 0.1846], ["N", 0.1667, 0.3333, 0.1846], ["N", 0.3333, 0.6667, 0.1846], ["N", 0.3333, 0.1667, 0.1846], ["N", 0.5, 0.5, 0.1846], ["N", 0.6667, 0.8333, 0.1846], ["N", 0.5, 0.0, 0.1846], ["N", 0.6667, 0.3333, 0.1846], ["N", 0.8333, 0.6667, 0.1846], ["N", 0.8333, 0.1667, 0.1846], ["Ga", 0.0, 0.5, 0.2274], ["Ga", 0.1667, 0.8333, 0.2274], ["Ga", 0.0, 0.0, 0.2274], ["Ga", 0.1667, 0.3333, 0.2274], ["Ga", 0.3333, 0.6667, 0.2274], ["Ga", 0.3333, 0.1667, 0.2274], ["Ga", 0.5, 0.5, 0.2274], ["Ga", 0.6667, 0.8333, 0.2274], ["Ga", 0.5, 0.0, 0.2274], ["Ga", 0.6667, 0.3333, 0.2274], ["Ga", 0.8333, 0.6667, 0.2274], ["Ga", 0.8333, 0.1667, 0.2274], ["N", 0.1667, 0.6667, 0.2415], ["N", 0.3333, 1.0, 0.2415], ["N", 0.1667, 0.1667, 0.2415], ["N", 0.3333, 0.5, 0.2415], ["N", 0.5, 0.8333, 0.2415], ["N", 0.5, 0.3333, 0.2415], ["N", 0.6667, 0.6667, 0.2415], ["N", 0.8333, 1.0, 0.2415], ["N", 0.6667, 0.1667, 0.2415], ["N", 0.8333, 0.5, 0.2415], ["N", 0.0, 0.8333, 0.2415], ["N", 1.0, 0.3333, 0.2415], ["H", 0.3333, 1.0, 0.2638], ["H", 0.1667, 0.1667, 0.2638], ["H", 0.3333, 0.5, 0.2638], ["H", 0.5, 0.8333, 0.2638], ["H", 0.6667, 0.6667, 0.2638], ["H", 0.6667, 0.1667, 0.2638], ["H", 0.8333, 0.5, 0.2638], ["H", 0.0, 0.8333, 0.2638], ["H", 1.0, 0.3333, 0.2638], ["O", 0.9252, 0.1889, 0.8499], ["Lu", 0.4025, 0.9285, 0.8631], ["Y", 0.152, 0.0003, 0.935], ["O", 0.5624, 0.85, 0.7719], ["Lu", 0.3461, 0.3458, 0.9207], ["O", 0.1631, 0.1985, 0.8315], ["O", 0.1741, 0.3371, 0.956], ["Lu", 0.7009, 0.1423, 0.6796], ["O", 0.292, 0.2039, 0.655], ["O", 0.172, 0.0486, 0.7042], ["O", 0.0161, 0.6251, 0.7854], ["O", 0.207, 0.3559, 0.701], ["Lu", 0.3337, 0.1091, 0.7897], ["Y", 0.7412, 0.473, 0.6786], ["Y", 0.7683, 0.6594, 0.8561], ["N", 0.9164, 0.3121, 0.7931], ["O", 0.9616, 0.4872, 0.8494], ["Lu", 0.6714, 0.7525, 0.7975], ["O", 0.2163, 0.7486, 0.836], ["N", 0.8453, 0.6894, 0.6598], ["O", 0.6779, 0.7629, 0.884], ["O", 0.2963, 0.4833, 0.901], ["Lu", 0.8527, 0.2972, 0.7462], ["Lu", 0.3216, 0.8365, 0.9326], ["O", 0.7084, 0.4376, 0.8517], ["Y", 0.447, 0.6513, 0.8708], ["O", 0.5067, 0.8267, 0.8389], ["Lu", 0.5303, 0.252, 0.8602], ["N", 0.6132, 0.9388, 0.6485], ["O", 0.6249, 0.6024, 0.7614], ["O", 0.0601, 0.4656, 0.7296], ["Lu", 0.8136, 0.4726, 0.9357], ["O", 0.263, 0.4889, 0.8398], ["O", 0.8353, 0.8537, 0.7628], ["O", 0.8107, 0.9299, 0.823], ["Lu", 0.0529, 0.4326, 0.6816], ["O", 0.5547, 0.4795, 0.9277], ["O", 0.1673, 0.8469, 0.9599], ["O", 0.374, 0.3087, 0.87], ["Y", 0.1883, 0.3775, 0.7499], ["Lu", 0.1912, 0.0632, 0.8643], ["O", 0.3217, 0.6738, 0.9592], ["N", 0.3194, 0.0179, 0.9003], ["O", 0.0195, 0.1696, 0.7555], ["O", 0.8329, 0.6707, 0.809], ["O", 0.8015, 0.0698, 0.9017], ["Lu", 0.0514, 0.6724, 0.8742], ["Lu", 0.5083, 0.1801, 0.9355], ["O", 0.5531, 0.5306, 0.6528], ["Lu", 0.4215, 0.5231, 0.6848], ["O", 0.5263, 0.3025, 0.8077], ["Lu", 0.7207, 0.972, 0.8598], ["Lu", 0.1615, 0.5099, 0.9332], ["Y", 0.8256, 0.2875, 0.8751], ["O", 0.6595, 0.8029, 0.96], ["O", 0.9861, 0.4847, 0.9592], ["Y", 0.7828, 0.4225, 0.8083], ["Lu", 0.0825, 0.1464, 0.6787], ["O", 0.3291, 0.1825, 0.957], ["Lu", 0.3835, 0.7744, 0.7996], ["Lu", 0.1455, 0.6774, 0.7451], ["N", 0.2922, 0.595, 0.6585], ["Lu", 0.3871, 0.8161, 0.675], ["O", 0.6687, 0.2927, 0.9042], ["Lu", 0.3811, 0.3915, 0.8221], ["Lu", 0.8457, 0.6542, 0.7598], ["O", 0.9873, 0.0091, 0.9583], ["Lu", 0.3935, 0.1743, 0.6932], ["Y", 0.0956, 0.5006, 0.8129], ["O", 0.6165, 0.1073, 0.8568], ["O", 0.8235, 0.3426, 0.6999], ["Y", 0.4723, 0.9811, 0.7403], ["O", 0.7015, 0.078, 0.7279], ["O", 0.9271, 0.2141, 0.658], ["O", 0.5747, 0.7339, 0.6998], ["O", 0.4796, 0.8483, 0.8988], ["O", 0.2182, 0.8425, 0.6559], ["O", 0.3385, 0.0532, 0.8357], ["Lu", 0.6976, 0.8767, 0.7341], ["O", 0.8272, 0.6439, 0.9606], ["O", 0.1128, 0.989, 0.7865], ["Y", 0.7137, 0.6895, 0.9284], ["O", 0.3123, 0.8971, 0.7787], ["O", 0.8128, 0.1403, 0.9609], ["O", 0.5231, 0.3923, 0.7057], ["O", 0.8813, 0.9596, 0.7042], ["Y", 0.7509, 0.8237, 0.668], ["Lu", 0.1347, 0.3161, 0.8694], ["N", 0.4971, 0.0061, 0.9571], ["O", 0.33, 0.7841, 0.7194], ["O", 0.6574, 0.3307, 0.9636], ["O", 0.0265, 0.8429, 0.8554], ["O", 0.8632, 0.633, 0.8995], ["O", 0.6322, 0.2768, 0.6542], ["O", 0.328, 0.3255, 0.7763], ["O", 0.7505, 0.4207, 0.7592], ["O", 0.9632, 0.513, 0.6541], ["O", 0.9879, 0.9716, 0.6515], ["Lu", 0.079, 0.8117, 0.8112], ["O", 0.1297, 0.1543, 0.9021], ["Y", 0.5332, 0.383, 0.7543], ["Lu", 0.9671, 0.1307, 0.8061], ["Lu", 0.0489, 0.8301, 0.6812], ["O", 0.5562, 0.5979, 0.833], ["O", 0.1819, 0.6713, 0.9046], ["O", 0.255, 0.5834, 0.7769], ["Y", 0.6462, 0.9601, 0.9349], ["Lu", 0.0334, 0.9822, 0.7428], ["N", 0.0081, 0.7536, 0.7268], ["Lu", 0.9734, 0.1723, 0.9324], ["O", 0.4811, 0.0412, 0.6923], ["O", 0.4246, 0.1494, 0.7451], ["O", 0.0062, 0.35, 0.9039]]}, "definitions": "The barrier for holes is the channel's valence edge less the insulator's, and that for electrons is the insulator's conduction edge less the channel's. By our own rule, the glass's valence edge passes over one filled level for every 20 anions, which in oxides usually puts it 0.2 to 0.7 eV under the highest, and with nitrogen can put it further. Its conduction edge passes over up to as many empty levels that are spread over fewer than ten atoms.", "run_times": ["r²SCAN and HSE06 on the channel's crystal (4 atoms): 11 s on 16 vCPUs (Intel Xeon).", "melt, quench and vibrations of the glass with PET-MAD, 6 runs (97 atoms): 1,347 to 1,767 s each on 4 vCPUs (AMD EPYC).", "r²SCAN relaxation of the glass in the DFT code, 6 runs (97 atoms): 278 to 1,347 s each on 16 vCPUs (Intel Xeon).", "levels of the glass in the DFT code, once with HSE06 and twice with dielectric-dependent PBE0, 6 runs (97 atoms): 680 to 1,071 s each on 16 vCPUs (Intel Xeon).", "melt and quench of the insulator on the channel with PET-MAD, 10 runs (281 atoms): 1,220 to 1,820 s each on 16 vCPUs (AMD EPYC).", "r²SCAN relaxation of the stack in the DFT code, 10 runs (371 atoms): 528 to 1,780 s each on 16 vCPUs (Intel Xeon)."]}